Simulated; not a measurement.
{"formula": "LaPt3Ge", "space_group": "P4mm", "property": "relaxed structure and formation energy", "method": {"name": "r²SCAN", "program": "our DFT code", "known_error": "On alloys and other crystals with few anions or none in our tests, it missed measured formation enthalpies by 0.05 eV per atom and volumes by 1.5% on average. Its competing phases and elements may have used any of our builds. Put on one zero, their energies agreed within 0.13 meV per atom in nine of ten, but about one magnetic run in fifty ended in another state."}, "notes": ["A learned potential took the relaxation's first steps, and DFT finished it. No distortion of lower symmetry was looked for, except any that an order of spins or orbitals brings, so the crystal may be unstable against one.", "The values with spin–orbit coupling rest on a further run, with no atom moved. All the others leave it out. In our tests on six compounds, our DFT code and VASP differed by 0.01 eV per atom on average in the coupling's effect on the formation energy.", "The hull is built from a list of measured and predicted phases of these elements, in the same method. Most of those were relaxed by a learned potential and then loosely by DFT, which in a few left the potential's cell as it was.", "In our tests the cohesive energies of 22 transition metals missed by 0.4 eV per atom on average, and a compound carries its elements' errors in proportion.", "The states at the Fermi level are averaged over about 0.1 eV.", "A label such as Pt1 counts that element's sites, in the structure's order.", "The formation energy is relative to double hcp La, fcc Pt and diamond Ge."], "structure": {"cell": {"a": 4.148, "c": 5.624}, "sites": [["La", "1a", 0, 0, 0], ["Pt", "1b", 0.5, 0.5, 0.1359], ["Pt", "2c", 0.5, 0, 0.4722], ["Ge", "1b", 0.5, 0.5, 0.7112]], "relaxed_in": "r²SCAN", "before_relaxation": {"source": "a guess, made by putting other elements into another crystal's structure, and relaxing or resizing it with learned potentials", "space_group": "P4mm", "cell": {"a": 4.15, "c": 5.639}, "sites": [["La", "1a", 0, 0, 0], ["Pt", "1b", 0.5, 0.5, 0.1237], ["Pt", "2c", 0.5, 0, 0.4673], ["Ge", "1b", 0.5, 0.5, 0.7006]]}}, "values": {"formation_energy_eV_per_atom": -1.016, "energy_above_hull_meV_per_atom": 0, "cohesive_energy_eV_per_atom": 5.99, "band_gap_eV": 0.0, "states_at_fermi_level_per_eV_per_atom": 0.62, "unenhanced_sommerfeld_coefficient_mJ_per_K2_per_mol_of_atoms": 1.45, "density_g_per_cm3": 13.67, "volume_Å3_per_atom": 19.35, "magnetic_order": "none", "formation_energy_with_spin_orbit_eV_per_atom": -0.981, "band_gap_with_spin_orbit_eV": 0.0, "states_at_fermi_level_with_spin_orbit_per_eV_per_atom": 0.58, "dimensions_of_bonding": 3, "is_polar": true, "nearest_neighbours_Å": {"Pt–Ge": 2.39, "La–Pt": 3.03}, "neighbours": {"La": "12 Pt (4 at 3.03, 4 at 3.37 and 4 at 3.62 Å) and 4 Ge at 3.35 Å", "Pt1": "1 Ge at 2.39 Å, 4 Pt at 2.81 Å and 4 La at 3.03 Å", "Pt2": "2 Ge at 2.47 Å (114° apart), 6 Pt (2 at 2.81 and 4 at 2.93 Å) and 4 La (2 at 3.37 and 2 at 3.62 Å)", "Ge": "5 Pt (1 at 2.39 and 4 at 2.47 Å) and 4 La at 3.35 Å [1 more Pt at 3.24 Å]"}, "lowest_mixture_of_other_formulas": [{"formula": "La2Pt8Ge", "space_group": "Amm2", "share_of_atoms": 0.528, "formation_energy_eV_per_atom": -0.949, "structure_is_from": "OQMD"}, {"formula": "LaPt2Ge2", "space_group": "P2_1/c", "share_of_atoms": 0.38, "formation_energy_eV_per_atom": -1.045, "structure_is_from": "the Materials Project"}, {"formula": "La7Pt16", "space_group": "I-42m", "share_of_atoms": 0.092, "formation_energy_eV_per_atom": -1.148, "structure_is_by_analogy": true}], "energy_above_that_mixture_meV_per_atom": -12}, "notes_on_the_results": {"notes": ["Another structure of this formula, one built by analogy with a form of LaPd₃Ge, in space group Cmcm, is level with the crystal, and has nearly the same volume.", "The relaxed crystal is itself among the listed phases, one built by analogy with a form of LaPt₃Si.", "No lower state came from starting with parallel or opposed spins."]}, "run_times": {"relaxation_and_ground_state": ["The learned potential PET-MAD, first guess at the structure, which DFT may not use (5 atoms): 18 s on 4 vCPUs (Intel Xeon).", "Our DFT code, r²SCAN single point, 12 runs: from 5 s (5 atoms, 96 k-points, spin-polarised) to 18 s (5 atoms, 360 k-points, spin-polarised, light settings) on 4 vCPUs, summing to 2.4 min.", "Our DFT code, r²SCAN relaxation (5 atoms, 392 k-points, 6 steps): 18 s on 4 vCPUs (AMD EPYC).", "Our DFT code, r²SCAN single point with band energies (5 atoms, 490 k-points, bands at 207 k-points): 14 s on 4 vCPUs (AMD EPYC).", "Our DFT code, r²SCAN single point with density of states (5 atoms, 245 k-points, 1,960-point k-mesh for the density of states): 14 s on 4 vCPUs (AMD EPYC).", "Our DFT code, r²SCAN+SOC single point with density of states (5 atoms, 245 k-points, 1,960-point k-mesh for the density of states): 15 s on 16 vCPUs (AMD EPYC).", "Together these used 18 vCPU-minutes."]}}